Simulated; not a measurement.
{"material": "amorphous Al₇₈Y₂₂ oxide", "nominal_atomic_percent": {"Al": 31.2, "O": 60.0, "Y": 8.8}, "how_its_cells_were_made": "The learned potential PET-MAD-S 1.6 cooled 6 melts of about 100 atoms (starting temperature 3400 to 4100 K) at 76 to 90 K/ps, with its pressure corrected to DFT's, to 45% of their starting temperature, and then to 300 K in a few ps. VASP, in r²SCAN+rVV10 without spin, then relaxed each glass's atoms and volume at 0 K. Springs kept the hot anions from pairing. So fast a quench leaves more disorder than a real glass has, and the composition may really crystallise or unmix.", "cells": 6, "density": {"method": "The volume that VASP's r²SCAN+rVV10 gave after the learned potential's quench.", "known_error": "It was 4% from the measured density (root mean square) in 45 oxide glasses and dense films.", "g_per_cm3": 3.61}, "thermal_conductivity": {"method": "Calculated by the harmonic theory of Allen and Feldman, in r²SCAN+rVV10 without spin, by our plane-wave PAW DFT code. That relaxed each cell's atoms again at its volume, to 0.003 eV/Å, and found its force constants by perturbation theory, at 500 eV and Γ. They were interpolated to 4×4×4 wavevectors, with the long-ranged forces of the Born charges. A mode's diffusivity sums its couplings to the others by the heat flux, and we gave that sum's delta function a Gaussian's standard deviation of 1.4 meV, which is four spacings of the lower half of the modes. The modes have Bose–Einstein statistics, and the structure is frozen at every temperature. Anharmonicity, the long free paths of sound waves, any electrons' heat and a film's interfaces are left out.", "known_error": "It usually reads low, and it failed its check on films. For about 55 bulk oxide glasses at room temperature, it gave a median 0.8 of the measured value, and 0.65 to 1.1 for eight in ten. About a quarter of those were measured as diffusivities, which we multiplied by our own heat capacities. For 19 oxide and nitride films the median was 0.8 too, but that range was 0.5 to 1.6, and it predicted the changes between one laboratory's films no better than assuming none. In–Zn and In–Ga–Zn oxides read 0.45 to 0.75, and no oxide of Hf or Zr could be checked. Other temperatures are nearly unchecked, and the cold values can be much lower still, as Si₃N₄'s was at 100 K.", "numerical_tests": "In tests on three to fourteen oxide cells each, other k-points, a higher cutoff or HSE06 moved the value at 300 K by under 2%. Twice the atoms moved Al₂O₃'s by 2%, and SiO₂'s by −1 ± 8%. VASP's force constants, with our own sum, agreed within 3% in two cells.", "at_300_k_w_per_m_k": 1.16, "its_standard_error_over_the_cells": 0.02, "by_cell_at_300_k_w_per_m_k": {"1": 1.17, "2": 1.13, "3": 1.08, "4": 1.17, "5": 1.24, "6": 1.17}, "thermal_diffusivity_at_300_k_mm2_per_s": 0.492, "by_temperature_w_per_m_k": {"100 K": 0.482, "150 K": 0.731, "200 K": 0.919, "250 K": 1.06, "300 K": 1.16, "400 K": 1.29, "500 K": 1.37, "600 K": 1.41}}, "minimum_thermal_conductivity": {"method": "Cahill and Pohl's formula, for comparison, with the speeds of sound from Voigt's averages of VASP's r²SCAN+rVV10 elastic constants. For those a learned potential proposed how the ions follow a strain.", "known_error": "For about 75 oxides and nitrides, the value at 300 K was a median 1.0 times the measured one, and 0.7 to 1.6 for eight in ten. Such cells' Young's moduli average about a fifth under the measured ones, so the speeds are probably a tenth low.", "longitudinal_and_transverse_speeds_km_per_s": [6.76, 3.73], "at_300_k_w_per_m_k": 1.2, "at_high_temperature_w_per_m_k": 1.5}, "thermodynamics": {"method": "Our harmonic sums over the same r²SCAN+rVV10 modes of our DFT code, at constant volume.", "known_error": "They weren't checked against measurements. They leave out anharmonicity, expansion, the glass transition and the configurational entropy.", "heat_capacity_j_per_g_k": {"100 K": 0.213, "150 K": 0.355, "200 K": 0.477, "250 K": 0.575, "300 K": 0.652, "400 K": 0.756, "500 K": 0.819, "600 K": 0.858}, "vibrational_entropy_at_300_k_j_per_k_and_mole_of_atoms": 15.1, "zero_point_energy_mev_per_atom": 84.3}, "vibrations": {"method": "Our sums over the same harmonic r²SCAN+rVV10 modes and Allen–Feldman diffusivities of our DFT code, with the cells pooled. A participation ratio is 1 where all atoms share a mode's energy equally.", "known_error": "They weren't checked against measurements. In four cells of various glasses, VASP's wavenumbers agreed within about 5 cm⁻¹ (root mean square). So small a cell describes the lowest band poorly, and overstates a localised mode's participation ratio.", "columns": ["per cent of the modes", "their mean diffusivity in mm²/s", "per cent of the conductivity at 300 K", "their mean participation ratio at Γ", "per cent of the infrared intensity at Γ, by the Born charges of every cell"], "by_wavenumber_per_cm": {"0 to 100": [4.2, 0.893, 11.1, 0.2, 0.8], "100 to 200": [13.2, 0.62, 23.4, 0.35, 3.3], "200 to 300": [14.9, 0.548, 21.7, 0.48, 7.0], "300 to 400": [14.5, 0.492, 17.1, 0.48, 11.0], "400 to 500": [12.7, 0.434, 11.4, 0.44, 11.1], "500 to 600": [10.6, 0.338, 6.3, 0.39, 16.5], "600 to 700": [10.2, 0.283, 4.1, 0.33, 19.3], "700 to 800": [9.4, 0.261, 2.8, 0.27, 18.1], "800 to 900": [7.6, 0.245, 1.7, 0.2, 9.6], "900 to 1000": [2.7, 0.204, 0.4, 0.09, 3.2], "1000 to 1100": [0.1, 0.076, 0.0, 0.02, 0.2]}}, "dielectric_response": {"method": "Perturbation theory in r²SCAN+rVV10 by our DFT code, on a shifted 2×2×2 mesh, with the ions' part from the harmonic modes at Γ. One soft mode can dominate that part in a cell, so these are medians over every cell.", "known_error": "These weren't themselves checked against measurements. In 356 oxide cells both constants were a median 2% above those of a method in VASP, whose static constant erred by about 25% against measured oxides. That one was 1.6 to 1.8 times too high for five of nine films with much La or Zr, and only 0.4 to 0.6 of the four highest measured constants, those of Nb₂O₅, SrTa₂O₆, LaLuO₃ and a bismuth borate.", "electronic_dielectric_constant": 3.01, "static_dielectric_constant": 10.2, "mean_born_charges_e": {"Al": 2.73, "O": -1.94, "Y": 3.59}}, "run_times": ["r²SCAN+rVV10 relaxation, perturbation theory with a field and Allen–Feldman sums in our DFT code, 6 runs (100 atoms): 344 to 443 s each on 16 vCPUs (AMD EPYC)."]}